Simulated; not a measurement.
{"formula": "MgCO3", "space_group": "R-3c", "property": "the electronic and static permittivities, Born charges and optical vibrations at Γ", "method": {"name": "the dielectric response, starting from the crystal as relaxed in r²SCAN+D3", "program": "our DFT code", "run_in": "r²SCAN+D3", "as_run": ["Our DFT code calculated the response to a field and the vibrations at Γ by perturbation theory in r²SCAN+D3, for the relaxed crystal."], "by_quantity": ["birefringence: r²SCAN+D3, of the electrons alone, at long wavelengths; in size", "refractive index: r²SCAN+D3, of the electrons alone, at long wavelengths"], "in_general": "Perturbation theory gives the electronic permittivity and, except in most magnets, the Born charges. Where it can't take the ground state's functional, another stands in. Harmonic vibrations give the ions' part. Against measurements, r²SCAN's electronic permittivity was typically 5% off (HSE06's 2%), at worst 31% high or 66% low, and the top frequency 3%. Across 120 crystals, r²SCAN's static permittivity was typically 4% off below 20, and 21% above. Our DFT code gives the electrons' response and force constants. A repeat uses VASP. Our own scripts take slopes where runs give only forces or Berry phases, impose symmetry and sum rules, find the modes, and apply Gonze and Lee's formulas."}, "notes": ["Our DFT code calculated the response to a field and the vibrations at Γ by perturbation theory in r²SCAN+D3, for the relaxed crystal."], "values": {"electronic_permittivity": 2.67, "static_permittivity": 6.4, "refractive_index": 1.634, "birefringence": 0.177, "lowest_optical_vibration_at_Γ_in_cm⁻¹": 223, "highest_vibration_at_Γ_without_the_longitudinal_shift_in_cm⁻¹": 1464, "highest_vibration_at_Γ_with_the_longitudinal_shift_in_cm⁻¹": 1612}, "structure": {"cell": {"a": 4.625, "c": 14.864}, "sites": [["Mg", "6b", 0, 0, 0], ["C", "6a", 0, 0, 0.25], ["O", "18e", 0.2775, 0, 0.25]], "relaxed_in": "r²SCAN+D3", "starting_structure": "a measured one from the Crystallography Open Database"}, "notes_on_the_results": {"notes": ["Electronic permittivity ε∞, with the ions held: 2.86 in the plane of a and b and 2.29 along c, with a mean of 2.67. Well below the gap and above the vibrations, the mean gives a refractive index of 1.634, and the birefringence is 0.177, with the lower index for a field along c.", "Born charges in e, as means over directions: Mg +2.22, C +2.23 (principal values +0.54, +3.07 and +3.07), O −1.48 (principal values −2.38, −1.23 and −0.83).", "Static permittivity, with the ions free and the cell held: 6.96 in the plane of a and b and 5.37 along c, with a mean of 6.43. Of the 3.76 that the ions add to the mean, 1.46 comes from the vibration at 377 cm⁻¹ (kinetic energy 58% Mg and 38% O), 0.64 from that at 237 cm⁻¹ (66% O and 33% Mg) and 0.54 from that at 231 cm⁻¹ (82% O and 18% Mg). The polar vibrations' mean frequency, weighted by what each adds and taken over inverse squares, is 318 cm⁻¹.", "Optical vibrations at Γ, without the longitudinal shift, run from 223 to 1464 cm⁻¹, and number 27. The lowest one's kinetic energy is 82% O and 18% C, and the highest one's 75% C and 25% O. With the field that a long polar wave brings, the highest frequency in any direction is 1612 cm⁻¹."]}, "run_times": {"this_calculation": ["Our DFT code, r²SCAN+D3 DFPT Γ-point phonons, permittivity and Born charges with their ground state (10 atoms, 100 k-points): 24 s on 16 vCPUs (AMD EPYC)."]}}